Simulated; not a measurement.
{"formula": "TiTa5C3", "space_group": "C2/m", "property": "surface energy and work function", "of": {"face": "(0 0 1)", "terminations": ["Ta, with Ta2C at 0.22 Å and Ta at 0.44 Å beneath it as cut", "C, with Ti at 0.97 Å beneath it as cut"]}, "method": {"name": "r²SCAN on a slab", "program": "dft", "known_error": "In our r²SCAN tests, work functions were 0.2 eV too low on average and up to 0.7 (37 faces of 16 crystals), and five elements' mean surface energies within 21% of measurement; compounds' are untested."}, "notes": ["The surface stress is rough: in our test on one face of a metal, it went from 0.8 to 1.9 N/m with the mesh and the thickness.", "The cut breaks 31.5 Ta–Ta (3.05 to 3.66 Å), 11.5 Ta–C (2.14 to 2.19 Å), 11.5 Ti–Ta (2.94 to 3.17 Å) and 2.9 Ti–C (2.16 Å) bonds per nm², for the two new faces together.", "The slab's two sides differ, so its energy and stress are their means, and any pair of numbers is in the order of the terminations.", "The slab is bare and stoichiometric. A learned potential (PET-OMat) chose its cut and starting positions, from which r²SCAN relaxed it, with its middle held. A reconstruction may have been missed, and no other thickness was tried.", "The values leave out spin–orbit coupling."], "structure": {"cell": {"a": 9.599, "b": 7.268, "c": 7.878, "beta": 114.99}, "sites": [["Ti", "4i", 0.0986, 0, 0.303], ["Ta", "4g", 0, 0.2934, 0], ["Ta", "4i", 0.234, 0, 0.0312], ["Ta", "4i", 0.4313, 0, 0.6361], ["Ta", "8j", 0.1647, 0.2055, 0.6649], ["C", "2a", 0, 0, 0], ["C", "2c", 0, 0, 0.5], ["C", "4i", 0.3308, 0, 0.3342], ["C", "4i", 0.3327, 0, 0.8333]], "relaxed_in": "r²SCAN", "starting_structure": "a calculated one from the Alexandria database", "slab": {"atoms": 36, "thickness_A": 14.3, "surface_cell": {"a": 6.02, "b": 6.02, "gamma": 105.7}}}, "values": {"mean_surface_energy_J_per_m2": 2.92, "work_function_eV": [4.67, 4.66], "mean_tensile_surface_stress_averaged_over_directions_N_per_m": 1.9, "outer_atoms_move_out_from_slab_middle_A": [{"Ta": -0.1}, {"C": -0.27}]}, "ground_state": {"method": "r²SCAN", "program": "dft", "energy_above_hull_meV_per_atom": 115, "magnetic_order": "none"}, "notes_on_the_results": {"notes": ["Another cut of this face gives 2.94 J/m², as the mean of its two sides."]}, "run_times": {"this_property": ["The learned potential PET-OMat, first guess at the structure, which DFT may not use (18 atoms): 14 s on 4 vCPUs (AMD EPYC).", "The learned potential PET-OMat, screening and relaxations of candidate slabs, 4 runs: from 2.6 min (at most 112 atoms, 1 face) to 12 min (at most 112 atoms, 13 faces) on 16 vCPUs (AMD EPYC), summing to 21 min.", "r²SCAN relaxation in a fixed cell, 3 runs (cell with vacuum): from 47 s (36 atoms, 30 k-points, 7 steps) to 7.9 min (72 atoms, 24 k-points, 7 steps) on 16 vCPUs, summing to 9.6 min.", "r²SCAN relaxation in a fixed cell (36 atoms, 36 k-points, cell with vacuum, 7 steps): 5 s on one H100 GPU.", "r²SCAN single point, 4 runs: from 67 s (18 atoms, 810 k-points) to 5.8 min (36 atoms, 81 k-points, cell with vacuum) on 4 vCPUs (Intel Xeon), summing to 16 min.", "r²SCAN single point, 4 runs: from 88 s (36 atoms, 63 k-points, cell with vacuum) to 5.0 min (72 atoms, 45 k-points, cell with vacuum) on 16 vCPUs (Intel Xeon), summing to 13 min.", "Together these used 13 vCPU-hours and 5 s of an H100.", "These runs were for 4 cuts of its faces together."]}}